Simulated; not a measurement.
{"formula": "ZrV2Al5", "space_group": "I4/mmm", "property": "magnetic ground state among collinear orders", "method": {"name": "r²SCAN", "program": "dft", "known_error": "On metals of V to Ni other than oxides and halides in our tests, it told rightly whether a magnet has a net moment or is an antiferromagnet in 82 of 96, made strong magnets' net moments 14% too large on average, and gave moments to 13 of 22 that have no magnetic order. Its competing phases and elements may have used any of our builds. Put on one zero, their energies agreed within 0.13 meV per atom in nine of ten, but about one magnetic run in fifty ended in another state."}, "notes": ["The moments are spins alone, and a site's is that within a sphere whose radius is about 0.4 of its atom's shortest bond.", "Plain r²SCAN's moments in the antiferromagnetic metals that we tested were about right where the measured ones are large, but 1 to 2 μB too high where those are about 2 μB or less. Plain r²SCAN also gives moments, small or large, to many metals that have no magnetic order."], "caution": "Some of these results are doubtful; see the notes after them.", "values": {"magnetic_order": "antiferromagnetic", "kind_of_order_is_decided_in_this_method": true, "net_moment_μB_per_formula_unit": 0.0, "site_moments_μB": {"V": [0.99, -0.99]}, "list_of_orders": [{"order": "spins opposed in all of the V–V pairs at 2.78 Å and none at 7.98 Å (0.6 μB on V)", "energy_meV_per_magnetic_atom": -2.0}, {"order": "spins opposed in half of the V–V pairs at 2.78 Å and all at 7.98 Å (0.3 μB on V)", "energy_meV_per_magnetic_atom": -1.7}, {"order": "spins opposed in half of the V–V pairs at 2.78 Å and none at 7.98 Å (0.2 μB on V)", "energy_meV_per_magnetic_atom": -1.5}, {"order": "the ground state's order (spins opposed in all of the V–V pairs at 2.78 Å and all at 7.98 Å)", "energy_meV_per_magnetic_atom": 0.0}, {"order": "no moments", "energy_meV_per_magnetic_atom": 0}]}, "structure": {"cell": {"a": 3.931, "c": 16.265}, "sites": [["Zr", "2a", 0, 0, 0], ["V", "4e", 0, 0, 0.2458], ["Al", "2b", 0, 0, 0.5], ["Al", "8g", 0, 0.5, 0.1336]], "relaxed_in": "r²SCAN", "starting_structure": "a calculated one from the Alexandria database"}, "ground_state": {"method": "r²SCAN", "program": "dft", "energy_above_hull_meV_per_atom": 51}, "notes_on_the_results": {"notes": ["By their coarse meshes of k-points, the list's energies can be several meV off.", "Spins are opposed in all of the V–V pairs at 2.78 Å and in none at 3.93 Å. The spins form alternating (101) layers, 1.9 Å apart. Only some starts reach its moments, and DFT often gives such a metal moments that the real one lacks, so this one's may not be real.", "This is the lowest state found from 11 collinear starts. The list's distances and energies, per V, are from rougher runs with fewer k-points, on the structure relaxed from parallel spins. With the two compared states relaxed and with the full k-points, this state lies 6.1 meV per V below the state without moments. The order that is lowest in the list ends 2.2 meV per V above this one."]}}